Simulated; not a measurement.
{"formula": "C6H6BrCuNO4", "space_group": "P2_1/c", "property": "band gap", "method": {"name": "HSE06, without phonons or spin–orbit coupling", "program": "dft", "known_error": "In our tests on nine magnetic oxides of copper, HSE06's gap was always wider than the measured one, by 1.4 eV on average."}, "notes": ["The least direct gap is taken within one spin.", "Excitations within a partly filled d shell can absorb light far below this gap.", "The remaining notes are on the crystal's structure and ground state.", "r²SCAN binds monovalent Cu in oxides too weakly against divalent Cu and the metal, by about 0.1 eV for each Cu atom in our test against measurement. So it makes Cu₂O unstable against CuO and Cu, though the real one is stable. r²SCAN binds monovalent Cu in halides too weakly against divalent Cu and the metal, by 0.3 to 0.5 eV for each Cu atom in our tests against measurement. So it makes the real CuCl, CuBr and CuI unstable, and halides with less Cu too stable.", "r²SCAN+rVV10 can choose the wrong magnetic order, or give one to a crystal that really has none."], "caution": "The crystal's structure or ground state is in some doubt; see the notes after the results.", "structure": {"cell": {"a": 9.616, "b": 9.71, "c": 9.471, "beta": 111.03}, "sites": [["N", "4e", 0.2168, 0.0366, 0.3853], ["H", "4e", 0.013, 0.2463, 0.5115], ["H", "4e", 0.1247, 0.0641, 0.8344], ["H", "4e", 0.1503, 0.6129, 0.7233], ["H", "4e", 0.1924, 0.6233, 0.1903], ["H", "4e", 0.4705, 0.6282, 0.3208], ["H", "4e", 0.4844, -0.0169, 0.2163], ["Cu", "4e", 0.4918, 0.1561, 0.4132], ["C", "4e", 0.0393, 0.0055, 0.7495], ["C", "4e", 0.0364, 0.1675, 0.442], ["C", "4e", 0.0769, 0.5986, 0.1688], ["C", "4e", 0.1082, 0.5355, 0.7797], ["C", "4e", 0.1846, 0.1366, 0.4691], ["C", "4e", 0.3068, 0.2138, 0.5878], ["O", "4e", 0.2807, 0.2453, 0.1993], ["O", "4e", 0.3557, 0.0027, 0.4057], ["O", "4e", 0.428, 0.2383, 0.5649], ["O", "4e", 0.4467, 0.5594, 0.2386], ["Br", "4e", 0.3206, 0.6695, 0.5483]], "relaxed_in": "r²SCAN+rVV10", "starting_structure": "a measured one from the Crystallography Open Database"}, "values": {"band_gap_eV": 3.39, "gap_type": "between opposite spins", "valence_top_at": "Γ", "conduction_bottom_at": "Γ", "least_direct_gap_eV": 3.48, "least_direct_gap_at": "Γ", "sizes_of_the_largest_moments_within_atomic_spheres_μB": {"Cu": 0.74}}, "ground_state": {"method": "r²SCAN+rVV10", "program": "dft", "energy_above_hull_meV_per_atom": 271, "band_gap_eV": 1.32, "magnetic_order": "ferromagnetic", "kind_of_order_is_decided_in_this_method": false}, "notes_on_the_results": {"notes": ["The valence top is in the majority spin, and the conduction bottom in the other.", "The remaining notes are on the crystal's structure and ground state.", "The magnetic order is undecided, since the lowest states are too close to rank with confidence.", "The gap depends on the order: in r²SCAN+rVV10 and on the same k-points, another state, with opposed spins and no net moment, has a gap that is 0.08 eV wider."]}, "run_times": {"this_property": ["HSE06 single point with band energies (76 atoms, 12 k-points, bands at 6 k-points, spin-polarised): 84 s on 32 vCPUs (AMD EPYC)."]}}